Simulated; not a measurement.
{"formula": "Pd7Pt5", "space_group": "C2/m", "property": "optical response and colour of a metal", "method": {"name": "r²SCAN", "program": "dft", "known_error": "In our tests on 21 metals, its reflectance near 633 nm missed the measured one by 4 percentage points in the median, but by 19 to 28 in copper, TiN and AuAl₂, and in an earlier test by 38 in VN."}, "notes": ["The spectrum is that of independent particles, without local fields or spin–orbit coupling. The free electrons' damping isn't calculated, but taken as 0.1 eV. The transitions between bands are smeared by 0.1 eV, and their lifetimes, which would smooth peaks and dips, are left out.", "A reflectance is a flat surface's at normal incidence, and the colour is that of its mirror reflection in daylight. They and ε are means over polarisations. The film is free-standing and has that mean ε, and the sunlight is AM1.5G. The sphere is far smaller than the wavelength, and a value for a range is a mean over photon energy.", "The lowest plasmon is taken as the first energy at which ε₁ rises through zero with an ε₂ under 2, or under 5 if that zero is sharp."], "caution": "The crystal's structure or ground state is in some doubt; see the notes after the results.", "values": {"unscreened_plasma_energy_of_free_electrons_eV": 6.25, "least_unscreened_plasma_energy_over_polarisations_eV": 4.99, "polarisation_of_plasmon_and_onset": "in the direction in which the crystal conducts best", "lowest_plasmon_eV": null, "interband_onset_eV": null, "reflectance_percent": {"450 nm": 70, "550 nm": 77, "633 nm": 79, "650 nm": 80}, "permittivity_at_633_nm": {"ε1": -22, "ε2": 17}, "interband_ε2": {"0.5 eV": 155, "0.75 eV": 62, "1 eV": 40, "1.25 eV": 30, "1.5 eV": 23, "2 eV": 16, "3 eV": 9.3, "5 eV": 4.5}, "plasmonic_quality_−ε1/ε2_at_633_nm": 1.3, "colour_CIELAB": {"L*": 90, "a*": 0, "b*": 5, "C*": 5}, "sunlight_absorbed_by_an_opaque_piece_percent": 19, "daylight_through_a_10_nm_film_percent": 22, "width_of_hyperbolic_range_eV": 0.0, "absorption_of_a_small_sphere_in_water_um2_per_um3": {"400 to 700 nm": 13, "700 to 1350 nm": 1.8}, "mean_interband_ε2_from_800_to_2500_nm": 51}, "structure": {"cell": {"a": 8.293, "b": 4.692, "c": 9.784, "beta": 106.41}, "sites": [["Pd", "2a", 0, 0, 0], ["Pd", "4i", 0.0827, 0, 0.7497], ["Pd", "4i", 0.1666, 0, 0.4979], ["Pd", "4i", 0.414, 0, 0.7515], ["Pt", "2d", 0, 0.5, 0.5], ["Pt", "4i", 0.2559, 0, 0.2534], ["Pt", "4i", 0.3323, 0, 0.0023]], "relaxed_in": "r²SCAN", "starting_structure": "a calculated one from the Alexandria database"}, "ground_state": {"method": "r²SCAN", "program": "dft", "energy_above_hull_meV_per_atom": 56, "magnetic_order": "none"}, "notes_on_the_results": {"notes": ["The free electrons' plasma energy is 6.25 eV (6.9 along b, 6.7 at 5° from a and 5.0 nearly perpendicular to the ab plane). The plasmon is given for light polarised in the direction in which the crystal conducts best. That polarisation's ε₁ first rises through zero at 7.79 eV, but with an ε₂ of 2.5 that is too damped to count as a plasmon. With such a loss a zero counts only if its width is under a fifth of its energy, and this one's width is 5.32 eV. That polarisation has no plasmon up to 24 eV.", "For light polarised in the direction in which the crystal conducts best, the ε₂ of the transitions between bands is already over 1 at 0.3 eV, the lowest energy that is looked at, so no onset is given.", "The absorption of a small sphere of it in water has no strong, clear peak between 0.5 and 5 eV, but rises to 111 μm² per μm³ by 5 eV. The sphere's plasmon needs ε₁ near −3.5 and a small ε₂.", "From 7.80 eV to 7.91 eV, ε₁ is negative for one polarisation and positive for another. But to count as hyperbolic it has to be larger in size than ε₂ in both, and no such range is 0.05 eV wide. Within that stretch it comes nearest at 7.85 eV, where ε is −0.05 + 2.5i at 38° from c and 0.06 + 2.5i along b.", "The remaining notes are on the crystal's structure and ground state.", "Another structure of this formula, one from Alexandria in space group Cm, lies 41 meV per atom below the crystal."]}, "run_times": {"this_property": ["r²SCAN single point with independent-particle optics (12 atoms, 324 k-points, 229 bands, k·p interpolation between the k-points): 2.4 min on 16 vCPUs (Intel Xeon)."]}}